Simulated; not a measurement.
{"formula": "Sr3PtCu", "space_group": "P2_1/m", "property": "Bader charges", "method": {"name": "r²SCAN, with Bader's analysis of the density", "program": "our DFT code", "known_error": "In our tests on over 100 crystals, our DFT code's and VASP's mean charges of an element differed by 0.01 e in the median, and by about 0.3 e at most, in perchlorates, where our DFT code's match a calculation with all the electrons."}, "notes": ["Sites are numbered by element in the order of the structure's list, and are given only where an element's atoms differ by 0.05 e or more.", "A Bader charge is not an oxidation state: in a salt it's usually smaller, and in an alloy it also counts how the atoms share the space.", "Our own script averages the atoms' charges, and gives any maximum of the density on a bond between two like atoms of a non-metal or metalloid to those atoms.", "Electrons between the atoms, as in an electride, count as an atom's unless the density has a maximum there.", "The values leave out spin–orbit coupling."], "structure": {"cell": {"a": 7.311, "b": 4.212, "c": 10.97, "beta": 103.83}, "sites": [["Sr", "2e", 0.2215, 0.25, 0.0662], ["Sr", "2e", 0.2583, 0.25, 0.429], ["Sr", "2e", 0.7605, 0.25, 0.2455], ["Pt", "2e", 0.9302, 0.25, 0.7826], ["Cu", "2e", 0.5705, 0.25, 0.7208]], "relaxed_in": "r²SCAN", "starting_structure": "a calculated one from the Alexandria database"}, "values": {"mean_charges_e": {"Sr": 1.14, "Pt": -2.08, "Cu": -1.34}, "charges_of_unlike_sites_e": {"Sr1": 1.17, "Sr2": 1.16, "Sr3": 1.08}, "mean_basin_volumes_Å3": {"Sr": 26.8, "Pt": 44.2, "Cu": 39.4}}, "ground_state": {"method": "r²SCAN", "program": "our DFT code", "energy_above_hull_meV_per_atom": 65, "magnetic_order": "none"}, "run_times": {"this_property": ["Our DFT code, r²SCAN single point with Bader charges (10 atoms, 294 k-points): 19 s on 16 vCPUs (AMD EPYC)."]}}